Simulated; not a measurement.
{"formula": "HfRh4Zn2In", "space_group": "P4/mmm", "property": "electron–phonon coupling and superconductivity", "method": {"name": "Harmonic phonons and their coupling to the electrons by linear response in r²SCAN, without spin–orbit coupling, and then the isotropic Eliashberg equations, with an assumed μ* of 0.13, the conventional value (arXiv:cond-mat/9604124), which we take at the phonons' root mean square energy", "program": "dft", "known_error": "In our tests on 39 superconductors it gave 0.3 to 5.5 times the measured transition temperature, and typically 1.3 times, on 20 its λ was typically 1.5 times the value inferred from experiment, and a few metals that hardly superconduct, or don't, got transitions of up to 12 K."}, "notes": ["The mesh of phonons stands for a supercell 13 Å wide. The electrons' smearing of 0.4 eV, with which the phonons were calculated, can hide a weak charge-density wave. For the sums over the Fermi surface, the phonons and their coupling were interpolated onto a much denser mesh.", "A transition temperature of zero means that none was found down to 0.1 K."], "caution": "Some of these results are doubtful; see the notes after them.", "structure": {"cell": {"a": 4.375, "c": 6.26}, "sites": [["Hf", "1a", 0, 0, 0], ["Rh", "4i", 0, 0.5, 0.2498], ["Zn", "1b", 0, 0, 0.5], ["Zn", "1c", 0.5, 0.5, 0], ["In", "1d", 0.5, 0.5, 0.5]], "relaxed_in": "r²SCAN", "starting_structure": "a calculated one from the Open Quantum Materials Database"}, "values": {"electron_phonon_coupling_lambda": 0.09, "lambda_by_the_element_that_moves": {"Hf": 0.01, "Rh": 0.04, "Zn": 0.02, "In": 0.01}, "three_lowest_branches_share_of_lambda_percent": 28, "most_strongly_coupled_share_of_the_zone_that_gives_half_of_lambda_percent": 32, "superconducting_temperature_K": 0.0, "superconducting_temperature_at_other_mu_star_K": {"0.10": 0, "0.16": 0}, "superconducting_temperature_anisotropic_K": 0.0, "sommerfeld_coefficient_with_phonon_enhancement_mJ_per_K2_per_mol_of_formula_units": 3.7, "states_of_both_spins_at_fermi_level_per_eV_per_atom": 0.18, "plasma_energy_eV": 3.7, "root_mean_square_fermi_speed_1e6_m_per_s": 0.65, "coupling_weighted_logarithmic_mean_phonon_energy_meV": 15, "coupling_weighted_root_mean_square_phonon_energy_meV": 18, "lambda_times_mean_square_phonon_energy_meV2": 26, "phonon_energy_below_which_half_of_lambda_lies_meV": 17, "highest_phonon_energy_meV": 30}, "ground_state": {"method": "r²SCAN", "program": "dft", "energy_above_hull_meV_per_atom": 0, "magnetic_order": "none"}, "notes_on_the_results": {"notes": ["With an eighth of the points on the mesh for the Fermi surface, λ comes out within 1%. The full mesh's density of states is within 3% of the converged one. The phonons' own mesh wasn't refined. At q = (0.5, 0, 0), q = (0.5, 0, 0.5), q = (0.5, 0.5, 0) and q = (0.5, 0.5, 0.5) in the reciprocal axes of the cell that is given, where a distortion would double the primitive cell, the phonons are merely interpolated, so an instability there could be missed."]}, "run_times": {"this_property": ["r²SCAN single point, 2 runs (8 atoms): 6 s (72 k-points) and 14 s (720 k-points) on 4 vCPUs (Intel Xeon).", "r²SCAN relaxation (8 atoms, 288 k-points, 4 steps): 15 s on 4 vCPUs (Intel Xeon).", "r²SCAN DFPT electron–phonon coupling with its ground state, Boltzmann resistivity and Eliashberg equations (8 atoms, 486 k-points, 18-point q-mesh, 9,216-point fine k- and q-mesh): 12 min on 60 vCPUs (Intel Xeon).", "Together these used 12 vCPU-hours."]}}